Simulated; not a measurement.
{"material": "amorphous SiO₂/largely crystalline HfO₂ with an oxide layer of 50% Sc and 50% Y", "family": "dipole layers between amorphous silica and largely crystalline hafnia", "design": {"dopant": "Y", "codopant": "Sc", "share": 50}, "added_cations_1e14_per_cm2": {"Sc": 3.63, "Y": 3.63}, "method": "Learned potentials made this structure. NEP89 quenched the two films, and PET-MAD relaxed them, and then, with every mass set to 25 u, melted the middle of the stack at 5000 K, held it at 3200 K for 4.5 ps, cooled it to 1400 K in 9 ps and then to 100 K, and relaxed it. r²SCAN at 500 eV (PAW, Γ point, dipole correction) then relaxed it for up to 12 steps, towards 0.12 eV/Å. Atoms tagged 0 stayed where the potentials put them, and those tagged 2 moved as one body. The undoped stacks' and crystalline oxides' values were calculated beforehand in the DFT code, with the same PAW files. A threshold shift is the vacuum step of a blank, which is the same stack with a layer of HfO₂, less this stack's.", "check_against_measurements": "This method missed its check: for six elements, differences between mean shifts were 0.32 V off, where 0.25 was allowed and predicting no change gives 0.44. That supports a large change's direction, and not its size. The other quantities are unchecked. Measured with Sc alone, in other stacks: −0.05 V for a whole film of its oxide, with fixed charge taken out (Adachi et al., ECS Transactions 11(4), 157, 2007). Measured with Y alone, in other stacks: −0.14 V for 0.1 nm of its oxide, and −0.22 V for 0.7 nm (Zheng et al., IEEE Transactions on Electron Devices, 2022).", "limits": "There is no silicon channel, gate metal or fixed charge, and the layer was put at the interface by hand. The potentials have no explicit long-range electrostatics. PET-MAD's energies favour large dipoles more than r²SCAN's do, so it probably exaggerates differences between layers. The slab's free faces can set its gap. The melt's height is fixed by an assumed volume for each oxide, which the added thickness mostly repeats.", "note": "This is one small glass. Its step scatters from glass to glass by 0.6 to 1.2 V, depending on the layer, so only the mean of many is a prediction. A state's shares are as the DFT code divides it among the atoms, and another division would give other shares.", "zero_of_the_shifts": "The blank only adds HfO₂ to HfO₂, which should shift nothing, yet its vacuum step lies 0.26 ± 0.05 V from that of the stack with no layer, for an unknown cause. So the zero of these shifts is unsure by about that much, and those from the blank were mostly more negative than the measured ones.", "threshold_shift_of_all_cells_V": {"mean": -0.287, "standard_error": 0.081, "cells": 128, "mean_from_the_stack_with_no_layer": -0.023}, "r2SCAN": {"vacuum_step_hafnia_less_silica_eV": -0.953, "slab_gap_eV": 4.535, "highest_filled_state_shares": {"O": 0.95, "Si": 0.02, "Hf": 0.01, "Y": 0.01, "Sc": 0.01}, "lowest_empty_state_shares": {"O": 0.39, "Si": 0.0, "Hf": 0.58, "Y": 0.0, "Sc": 0.03}, "threshold_shift_V": -0.192, "largest_force_left_eV_per_angstrom": 0.114, "dopants": {"Sc": {"effective_coordination_number": 4.84, "oxygen_bond_angstrom": 2.065, "share_of_its_oxygens_on_Si": 0.22, "share_of_its_oxygens_on_Hf": 0.78}, "Y": {"effective_coordination_number": 4.91, "oxygen_bond_angstrom": 2.245, "share_of_its_oxygens_on_Si": 0.45, "share_of_its_oxygens_on_Hf": 0.6}}, "Si_O_Si_bridges": 41, "oxygens_on_one_Si": 14, "O_O_bonds": 0}, "structure_from_the_learned_potentials": {"cell_angstrom": [10.5, 10.5, 29.0], "elements": "O O O O O O O O O Si O O Si Si O Si Si Si O O O O O O O Si O O O O O Si O O O O O O O O O O Si Si Si O Si O O O Si O O O Si Si O O Si Si Si O Si O Si Si O O Si O Si Si O Hf O O Hf Hf Hf O O Hf Hf O O O O Hf O O O O Hf Hf Hf Hf Hf O O O O Hf Hf O O O Hf O Hf O O O Hf Hf O O Hf O O Hf O Hf O O O Hf Hf O O O O O O Hf O O O O O O O O O O O O O O O O Y O Y O O Sc Sc Y O Sc O O Sc Y", "tags": "01101110110101000101001000100111001000011100110111111101000100000100111121112212122111121122111111222112222212221121222222121221111122122212111111111111111111111111", "positions_angstrom": [[2.528, 2.356, 7.836], [2.891, 8.221, 10.818], [1.371, 2.284, 10.206], [9.384, 2.866, 5.563], [1.82, 4.733, 14.082], [5.533, 8.014, 17.692], [8.877, 9.811, 13.745], [5.701, 1.542, 8.221], [5.078, 2.525, 10.875], [2.764, 6.954, 9.785], [9.777, 0.232, 5.833], [1.58, 6.128, 10.639], [1.121, 2.605, 8.61], [7.873, 0.562, 13.742], [4.651, 5.591, 5.293], [5.046, 5.304, 8.447], [5.757, 1.38, 6.608], [10.285, 9.606, 9.678], [10.267, 6.33, 7.649], [7.606, 7.139, 13.191], [6.161, 8.542, 7.951], [0.676, 4.146, 8.453], [3.732, 9.636, 16.011], [8.3, 8.687, 6.281], [2.06, 7.514, 8.434], [2.782, 2.344, 6.217], [2.784, 0.368, 11.394], [6.246, 7.569, 5.508], [6.214, 5.723, 7.416], [10.145, 6.465, 12.354], [1.372, 9.965, 9.494], [10.438, 6.556, 10.784], [2.756, 3.814, 5.529], [6.211, 10.37, 6.134], [10.215, 8.089, 10.279], [10.495, 1.789, 7.768], [9.468, 9.701, 8.287], [2.093, 6.323, 6.124], [4.251, 1.66, 5.995], [4.211, 9.836, 9.329], [3.106, 2.735, 12.405], [5.853, 8.255, 10.713], [6.706, 8.83, 6.454], [8.045, 3.649, 6.149], [2.844, 9.76, 10.228], [7.548, 2.191, 10.03], [3.29, 5.213, 6.112], [4.418, 8.705, 13.529], [0.938, 1.76, 12.892], [4.234, 6.307, 9.51], [4.582, 3.441, 12.183], [5.824, 4.089, 9.14], [6.934, 10.274, 9.7], [5.265, 0.147, 17.962], [1.117, 7.121, 7.163], [7.89, 0.694, 10.595], [1.428, 1.684, 5.568], [7.371, 4.934, 5.321], [9.78, 4.975, 8.415], [1.99, 1.775, 11.662], [6.162, 5.963, 5.81], [6.855, 2.518, 6.173], [9.676, 9.382, 6.716], [8.59, 4.231, 7.589], [10.389, 1.69, 6.137], [5.758, 9.175, 9.421], [3.717, 4.89, 7.642], [0.492, 8.458, 6.471], [3.394, 8.622, 14.772], [9.507, 5.504, 9.937], [6.009, 2.538, 9.532], [9.001, 6.453, 13.605], [3.497, 9.029, 23.707], [1.573, 2.889, 14.5], [9.248, 2.817, 18.23], [6.969, 7.978, 19.857], [1.748, 2.628, 23.277], [1.749, 7.877, 23.274], [1.891, 1.45, 19.625], [7.0, 6.588, 23.643], [6.464, 5.15, 15.746], [3.497, 5.213, 22.176], [5.248, 7.876, 23.275], [1.726, 8.261, 17.871], [4.985, 5.466, 17.992], [4.234, 5.016, 12.184], [6.974, 5.476, 19.955], [0.002, 10.463, 22.176], [0.013, 5.367, 19.916], [8.717, 4.872, 13.903], [10.496, 3.778, 23.7], [5.247, 9.343, 21.887], [7.229, 3.781, 14.522], [3.411, 9.426, 18.125], [5.19, 1.589, 19.509], [0.09, 4.428, 17.984], [5.277, 6.754, 19.588], [8.841, 5.518, 17.918], [10.499, 6.589, 23.643], [3.5, 1.338, 23.649], [1.749, 4.092, 21.885], [6.994, 9.345, 18.402], [9.186, 1.694, 16.377], [8.751, 9.347, 21.883], [1.751, 1.366, 21.695], [8.752, 6.618, 21.689], [8.748, 2.626, 23.269], [10.499, 9.03, 23.701], [8.542, 1.503, 19.603], [6.996, 3.777, 23.696], [5.245, 1.364, 21.689], [7.0, 1.337, 23.64], [8.787, 6.842, 19.494], [1.764, 6.868, 19.47], [5.248, 6.615, 21.691], [10.449, 0.474, 19.895], [5.247, 2.627, 23.27], [8.748, 4.095, 21.882], [8.754, 1.367, 21.687], [10.498, 5.212, 22.175], [1.751, 6.614, 21.691], [6.999, 10.461, 22.174], [0.037, 7.956, 19.747], [3.498, 3.78, 23.702], [1.456, 3.08, 18.626], [6.998, 5.212, 22.174], [3.498, 10.462, 22.18], [3.479, 5.473, 20.072], [1.904, 0.263, 18.044], [6.501, 0.237, 14.552], [1.807, 5.519, 17.923], [3.551, 2.675, 19.969], [1.751, 9.341, 21.883], [8.75, 7.879, 23.271], [3.583, 7.963, 19.563], [3.498, 6.587, 23.646], [10.499, 1.338, 23.646], [5.246, 4.093, 21.88], [3.562, 0.131, 19.981], [6.999, 9.028, 23.7], [6.966, 0.144, 20.044], [4.907, 2.781, 17.806], [10.222, 10.431, 16.241], [3.66, 7.008, 15.198], [0.149, 3.088, 16.048], [9.758, 7.24, 14.794], [8.727, 8.392, 18.037], [7.356, 0.561, 12.147], [7.291, 2.673, 16.259], [8.256, 0.488, 17.873], [4.965, 1.271, 15.963], [5.694, 3.188, 13.388], [6.921, 4.166, 17.965], [1.863, 8.601, 14.219], [6.915, 2.686, 19.636], [5.21, 6.533, 16.32], [0.096, 9.446, 18.216], [2.73, 6.273, 13.11], [8.57, 1.932, 14.287], [3.36, 4.106, 18.553], [9.443, 0.187, 10.585], [3.166, 2.21, 15.344], [10.428, 9.055, 14.733], [6.377, 8.763, 12.702]]}, "structure_after_r2SCAN": {"cell_angstrom": [10.5, 10.5, 29.0], "elements": "O O O O O O O O O Si O O Si Si O Si Si Si O O O O O O O Si O O O O O Si O O O O O O O O O O Si Si Si O Si O O O Si O O O Si Si O O Si Si Si O Si O Si Si O O Si O Si Si O Hf O O Hf Hf Hf O O Hf Hf O O O O Hf O O O O Hf Hf Hf Hf Hf O O O O Hf Hf O O O Hf O Hf O O O Hf Hf O O Hf O O Hf O Hf O O O Hf Hf O O O O O O Hf O O O O O O O O O O O O O O O O Y O Y O O Sc Sc Y O Sc O O Sc Y", "tags": "01101110110101000101001000100111001000011100110111111101000100000100111121112212122111121122111111222112222212221121222222121221111122122212111111111111111111111111", "positions_angstrom": [[2.528, 2.356, 7.836], [2.885, 8.189, 10.779], [1.344, 2.242, 10.185], [9.384, 2.866, 5.563], [1.632, 4.382, 14.114], [5.406, 7.406, 17.306], [8.781, 9.308, 13.327], [5.701, 1.542, 8.221], [4.935, 2.416, 10.764], [2.768, 6.929, 9.769], [9.777, 0.232, 5.833], [1.567, 6.086, 10.586], [1.121, 2.605, 8.61], [7.867, 0.127, 13.507], [4.651, 5.591, 5.293], [5.046, 5.304, 8.447], [5.757, 1.38, 6.608], [10.276, 9.593, 9.681], [10.267, 6.33, 7.649], [7.562, 6.58, 13.031], [6.161, 8.542, 7.951], [0.676, 4.146, 8.453], [3.585, 9.21, 15.729], [8.3, 8.687, 6.281], [2.06, 7.514, 8.434], [2.782, 2.344, 6.217], [2.831, 0.296, 11.327], [6.246, 7.569, 5.508], [6.214, 5.723, 7.416], [10.206, 6.281, 12.336], [1.362, 9.931, 9.469], [10.434, 6.526, 10.762], [2.756, 3.814, 5.529], [6.211, 10.37, 6.134], [10.203, 8.083, 10.338], [10.495, 1.789, 7.768], [9.468, 9.701, 8.287], [2.093, 6.323, 6.124], [4.251, 1.66, 5.995], [4.22, 9.79, 9.277], [3.003, 2.593, 12.396], [5.931, 8.198, 10.622], [6.706, 8.83, 6.454], [8.045, 3.649, 6.149], [2.854, 9.699, 10.166], [7.497, 2.184, 10.06], [3.29, 5.213, 6.112], [4.434, 8.382, 13.337], [0.866, 1.449, 12.773], [4.241, 6.296, 9.51], [4.496, 3.26, 12.122], [5.814, 4.09, 9.159], [6.961, 10.269, 9.548], [5.168, -0.465, 17.634], [1.117, 7.121, 7.163], [7.858, 0.654, 10.52], [1.428, 1.684, 5.568], [7.371, 4.934, 5.321], [9.78, 4.975, 8.415], [1.944, 1.628, 11.594], [6.162, 5.963, 5.81], [6.855, 2.518, 6.173], [9.676, 9.382, 6.716], [8.59, 4.231, 7.589], [10.389, 1.69, 6.137], [5.774, 9.173, 9.392], [3.717, 4.89, 7.642], [0.492, 8.458, 6.471], [3.342, 8.198, 14.486], [9.479, 5.503, 9.921], [5.97, 2.526, 9.519], [8.979, 6.006, 13.514], [3.366, 8.332, 23.347], [1.511, 2.507, 14.401], [9.123, 2.198, 17.97], [6.829, 7.321, 19.484], [1.617, 1.932, 22.916], [1.618, 7.181, 22.914], [1.755, 0.799, 19.276], [6.869, 5.892, 23.283], [6.51, 4.658, 15.494], [3.366, 4.517, 21.816], [5.118, 7.18, 22.915], [1.63, 7.619, 17.533], [4.851, 4.841, 17.632], [4.164, 4.829, 12.137], [6.838, 4.817, 19.613], [-0.129, 9.767, 21.816], [-0.103, 4.72, 19.59], [8.825, 4.4, 13.718], [10.365, 3.082, 23.34], [5.116, 8.647, 21.527], [7.272, 3.322, 14.287], [3.295, 8.81, 17.799], [5.086, 0.938, 19.187], [-0.027, 3.806, 17.666], [5.145, 6.1, 19.242], [8.727, 4.901, 17.598], [10.368, 5.893, 23.283], [3.369, 0.642, 23.289], [1.618, 3.396, 21.525], [6.875, 8.704, 18.036], [9.085, 1.115, 16.125], [8.62, 8.651, 21.523], [1.62, 0.67, 21.335], [8.621, 5.922, 21.328], [8.617, 1.93, 22.909], [10.368, 8.334, 23.34], [8.411, 0.836, 19.272], [6.865, 3.081, 23.336], [5.114, 0.668, 21.329], [6.869, 0.641, 23.28], [8.67, 6.209, 19.154], [1.667, 6.206, 19.12], [5.117, 5.919, 21.331], [10.317, -0.207, 19.537], [5.116, 1.931, 22.91], [8.617, 3.399, 21.521], [8.623, 0.671, 21.327], [10.367, 4.516, 21.814], [1.62, 5.918, 21.331], [6.868, 9.764, 21.814], [-0.066, 7.297, 19.4], [3.368, 3.084, 23.342], [1.322, 2.448, 18.325], [6.867, 4.516, 21.814], [3.368, 9.766, 21.82], [3.354, 4.8, 19.711], [1.771, -0.375, 17.699], [6.56, -0.275, 14.383], [1.696, 4.876, 17.572], [3.426, 2.003, 19.601], [1.62, 8.645, 21.523], [8.619, 7.183, 22.911], [3.48, 7.307, 19.213], [3.367, 5.891, 23.286], [10.368, 0.642, 23.286], [5.115, 3.397, 21.52], [3.431, -0.538, 19.627], [6.868, 8.332, 23.34], [6.853, -0.537, 19.696], [4.864, 2.175, 17.512], [10.123, 9.869, 15.907], [3.57, 6.594, 14.916], [0.033, 2.558, 15.843], [9.627, 6.833, 14.742], [8.621, 7.777, 17.716], [7.257, 0.4, 12.008], [7.212, 2.131, 15.957], [8.101, -0.124, 17.512], [4.914, 0.785, 15.709], [5.632, 2.877, 13.25], [6.813, 3.545, 17.696], [1.815, 8.13, 13.889], [6.801, 2.023, 19.345], [5.1, 5.923, 15.989], [-0.004, 8.78, 17.891], [2.442, 5.876, 13.021], [8.623, 1.444, 14.063], [3.236, 3.434, 18.183], [9.432, 0.2, 10.547], [3.108, 1.85, 15.254], [10.354, 8.59, 14.388], [6.432, 8.321, 12.647]]}, "run_times": ["melt and quench of 2 cells with the learned potential PET-MAD, 64 runs (164 atoms): 2,066 to 5,312 s each on 4 vCPUs (AMD EPYC, Intel Xeon).", "r²SCAN relaxation, 128 runs (164 atoms): 88 to 698 s each on 16 vCPUs (AMD EPYC, Intel Xeon).", "HSE06 single point, 4 runs (164 atoms): 453 to 908 s each on 16 vCPUs (AMD EPYC, Intel Xeon)."]}